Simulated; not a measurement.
{"formula": "MnTeS", "space_group": "P2/m", "property": "orbital make-up of the electronic states", "method": {"name": "r²SCAN+rVV10, with Löwdin's projections of the states", "program": "our DFT code", "known_error": "In our tests on 61 crystals, our DFT code and VASP agreed within 0.05 eV on a centre and 1 point on a share nine times in ten, but another choice of orbitals often changes a share by 10 to 60% of itself, and typically moves a centre by 0.1 eV, or by 0.3 for an early metal's d and 0.7 for a metal's p."}, "notes": ["Our DFT code projects the states on free atoms' orbitals, made orthogonal by Löwdin's method, and our own script averages over energy, so counts and shares are approximate.", "A shell's centre is the mean energy of the middle 80% of its filled states, over all its element's atoms, and its marks are the means around their 10% and 90% points. Its count includes its share of the bonds, so a formally empty shell has one too.", "Energies are from the Fermi level, and states are counted down to −12 eV, or −17 for Te 5s, Te 5p and S 3p. A shell may have gaps between its marks, so its centre is a mean and needn't be a level. Weight in a distant band can pull a mark far out, and the centre too.", "Densities of states are of both spins, and are converged to about 5%, except beside narrow peaks and in dips. Those at the Fermi level are averaged over about 0.1 eV, so beside a steep edge they take in its tail.", "The rest of the states lies in shells that aren't named, such as most elements' outer s, or in no orbital, as between the atoms. Most metals' empty p shells aren't projected on, so their neighbours' counts and shares take in part of that weight.", "These states are calculated without spin–orbit coupling, which would split Te 5p.", "The remaining notes are on the crystal's structure and ground state.", "Without a U, r²SCAN+rVV10 can turn an insulating sulfide or selenide with moments into a metal, as r²SCAN did GaV₄S₈ in our tests, though most such metals had no gap in HSE06 either.", "r²SCAN+rVV10 can give a metal moments that are too large, or that the real one lacks, and can choose the wrong order.", "r²SCAN's large moments on Mn made several metals' volumes over 5% too large in our tests."], "structure": {"cell": {"a": 6.058, "b": 3.436, "c": 6.359, "beta": 92.54}, "sites": [["Mn", "1a", 0, 0, 0], ["Mn", "1f", 0, 0.5, 0.5], ["Te", "2m", 0.2994, 0, 0.6789], ["S", "2n", 0.1898, 0.5, 0.1835]], "relaxed_in": "r²SCAN+rVV10", "starting_structure": "a calculated one from the Alexandria database"}, "values": {"filled_shells": {"Mn 3d": {"electrons_per_atom": 5.4, "centre_eV": -3.53, "lower_mark_eV": -5.1, "upper_mark_eV": -1.8}, "Te 5s": {"electrons_per_atom": 1.9, "centre_eV": -11.42, "lower_mark_eV": -12.2, "upper_mark_eV": -7.5}, "Te 5p": {"electrons_per_atom": 4.2, "centre_eV": -2.98, "lower_mark_eV": -5.4, "upper_mark_eV": -0.9}, "S 3p": {"electrons_per_atom": 4.7, "centre_eV": -3.63, "lower_mark_eV": -5.6, "upper_mark_eV": -1.4}}, "states_at_the_fermi_level_per_eV_per_atom": 0.3, "mean_states_per_eV_per_atom_in_ranges_from_the_fermi_level": {"−1.5 to 0 eV": 0.43, "−0.3 to 0 eV": 0.3, "0 to 0.3 eV": 0.31, "0 to 1.5 eV": 0.64}, "shares_at_the_fermi_level_percent": {"Te 5p": 47, "Mn 3d": 27, "S 3p": 20, "Te 5s": 1, "the rest": 5}, "states_at_the_fermi_level_per_eV_per_atom_of_its_element": {"Mn 3d": 0.25, "Te 5s": 0.012, "Te 5p": 0.42, "S 3p": 0.18}}, "ground_state": {"method": "r²SCAN+rVV10", "program": "our DFT code", "energy_above_hull_meV_per_atom": 139, "magnetic_order": "ferromagnetic"}, "notes_on_the_results": {"notes": ["Within 1.5 eV of the Fermi level the density of states, per eV and atom and averaged over about 0.1 eV, is highest (1.09) at the upper end of that range. Within 1.5 eV of the Fermi level it is lowest (0.24) at −0.40 eV.", "The remaining notes are on the crystal's structure and ground state.", "The crystal's relaxation began in space group C2/m with 6 atoms in the primitive cell, and didn't keep that symmetry.", "Another structure of this formula, one built by analogy with a form of ReTeS, in space group F-43m, lies 24 meV per atom below the crystal."]}, "run_times": {"this_property": ["Our DFT code, r²SCAN+rVV10 single point with density of states (12 atoms, 252 k-points, 1,452-point k-mesh for the density of states, spin-polarised): 6.9 min on 16 vCPUs (Intel Xeon)."]}}